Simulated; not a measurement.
{"formula": "Pb5ZnGa6S15", "space_group": "Ama2", "property": "band gap", "method": {"name": "HSE06, without phonons or spin–orbit coupling, but for the values that name the coupling", "program": "dft", "known_error": "In our tests on 56 compounds of Tl, Pb or Bi, HSE06 without spin–orbit coupling missed the measured gap by 0.5 eV on average, and was usually too wide."}, "notes": ["HSE06's band edges were sought on its k-mesh, at points where the ground state's bands lie at or near their edges, and where its own levels pointed to a narrower gap. So a place that symmetry doesn't fix is usually taken from those bands, and is only rough.", "The change that spin–orbit coupling makes to the gap is from HSE06 made self-consistent with it.", "HSE06's band edges weren't searched for again with the coupling, so its gap with that may really be narrower.", "In our tests on 16 gaps under 4 eV, HSE06 with the coupling was 0.2 eV narrower than measured on average, and it can be 1 eV narrower in an ionic crystal.", "Coordinates of k are in the reciprocal axes of the conventional cell."], "caution": "The crystal's structure or ground state is in some doubt; see the notes after the results.", "values": {"band_gap_eV": 3.1, "gap_type": "direct", "valence_top_at": "near k = (0, 0, 0.5)", "conduction_bottom_at": "near k = (0, 0, 0.5)", "least_direct_gap_eV": 3.1, "band_gap_with_spin_orbit_eV": 2.65, "least_direct_gap_with_spin_orbit_eV": 2.65}, "measured": ["Measured: band gap 2.32 eV (orthorhombic)."], "structure": {"cell": {"a": 22.321, "b": 18.152, "c": 6.303}, "sites": [["Pb", "4b", 0.25, 0.1539, 0], ["Pb", "8c", 0.1073, 0.1464, 0.448], ["Pb", "8c", 0.1116, 0.3648, 0.8377], ["Zn", "4a", 0, 0, 0.8696], ["Ga", "4b", 0.25, 0.3101, 0.4518], ["Ga", "4b", 0.25, 0.4714, 0.7926], ["Ga", "8c", 0.028, 0.1959, 0.9314], ["Ga", "8c", 0.1631, 0.4711, 0.3164], ["S", "4b", 0.25, 0.0126, 0.6418], ["S", "4b", 0.25, 0.1867, 0.4232], ["S", "4b", 0.25, 0.347, 0.8062], ["S", "8c", 0.0007, 0.4025, 0.6118], ["S", "8c", 0.0096, 0.3074, 0.0896], ["S", "8c", 0.0824, 0.0083, 0.6314], ["S", "8c", 0.1272, 0.2073, 0.8523], ["S", "8c", 0.1584, 0.3478, 0.3328], ["S", "8c", 0.1691, 0.026, 0.1407]], "relaxed_in": "r²SCAN", "starting_structure": "a measured one from the Crystallography Open Database"}, "ground_state": {"method": "r²SCAN", "program": "dft", "energy_above_hull_meV_per_atom": 11, "band_gap_eV": 2.69, "band_gap_with_spin_orbit_eV": 2.24, "magnetic_order": "none"}, "notes_on_the_results": {"notes": ["The valence bands are as high at the zone-boundary point k = (0, 0.5, 0.5), to within 0.01 eV.", "The remaining notes are on the crystal's structure and ground state.", "The ground state's band edges weren't searched for again with spin–orbit coupling, so its gap with that may be too wide."]}, "run_times": {"this_property": ["HSE06 single point with band energies, 2 runs (54 atoms, 5 k-points): 81 s (bands at 2 k-points) and 2.2 min (bands at 6 k-points) on 32 vCPUs (Intel Xeon).", "HSE06+SOC single point with band energies (54 atoms, 5 k-points, bands at 2 k-points): 12 min on 32 vCPUs (Intel Xeon).", "Together these used 8.5 vCPU-hours."]}}